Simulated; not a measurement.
{"series": "Guests put into the same voids of amorphous Ru₄₆W₂₈N₂₆, in which only the guest changes", "guest": "Hf", "host": "amorphous Ru₄₆W₂₈N₂₆", "what": "One extra Hf atom, put in turn into each cell's roomiest void and the roomiest that lies 4.5 Å or more from that, and the lowest way that was found out of the place in which it comes to rest. That can be the site of a host atom, which it has pushed away. These are single hops, often uphill or with neighbours moving too, and not a path across the film.", "method": "Plane-wave PAW DFT in our DFT code, in neutral cells at the host's own lattice, with a Gaussian smearing of 0.1 eV and no vibrational terms. r²SCAN relaxed the atoms to about 0.025 eV/Å, and ran climbing-image elastic bands to 0.06, at the one k-point (¼, ¼, ¼) and without the program's default test that a top has only one unstable direction. Its energies are single points with a search for lower electronic states, on a shifted 2×2×2 mesh, with a smooth cutoff centred on 510 eV, and are extrapolated to no smearing. PBEsol and RPBE have the same structures, scaled to the host's volume in that functional, with no relaxation or search of their own, so a very low barrier can come out negative. They start from r²SCAN's state, or for a foreign guest from V to Ni afresh, with a moment on it.", "search": "The learned potential PET-MAD-S 1.6 let the guest fall, up to six times, to any lower state that it found within 2 Å or behind a barrier under 0.3 eV. It then pulled it in up to 16 directions until it rested in a well 2 Å or more away, and relaxed up to six of those paths. r²SCAN ran up to four of the lowest. From r²SCAN's start, another learned potential then made bands to up to 32 points around the guest, and r²SCAN ran up to three of the lowest. Where r²SCAN met a lower start, both searches proposed again from there, for up to six rounds in all. r²SCAN's lowest band from the last start that moves the guest 1.8 Å or more is given, with any that ends in a well preferred. In 3 of the voids a like guest's result pointed to a much lower path or site, so its path, or its whole structure with this guest in its place, was tried too, with more rounds from any lower start. ", "definitions": "The solution energy is the cell's with the guest, less the host's and that of an atom of the guest's element. Where the host relaxed to a lower state once the guest was taken out, that state is the reference (host_settled_by_eV). The barrier is the path's top over its start, and the top over the element is the sum of those two. Any settling of the glass along the path counts in its top and end. An element's reference is its crystal, relaxed in each functional: hexagonal close-packed Hf. A rate is (kT/h) exp(−barrier/kT), with that prefactor assumed, for a guest that is already at the start. It ignores the hop back, and so is no rate of diffusion. Neighbours lie within 0.45 Å of the sum of the two covalent radii. Charges and volumes are Bader's, and are null where the program warned of unstable basins at or beside the guest, and for Be, whose charges proved erratic. Moments are Hirshfeld's, and in a host that is otherwise no magnet a small one on the cell alone may be an artefact. atoms_near lists those within 3.6 Å of the guest, by their x, y and z from it in Å. band is at the one k-point, and gives each image's distance of the guest from its start in Å, and its energy in eV. Of the other bands, an unfinished one was usually stopped as too high, so its top is no saddle, and one to no well ends under 0.05 eV below its top. band's_warnings are the program's own codes. estimated_change_at_a_relaxed_volume_eV comes from the pressures and the bulk modulus, and isn't included in any value.", "lab_check": "This missed its check. It rests on three loose measurements of Cu's activation energy, with a mark of 25% on average. The last probably includes the energy of solution, and our mean top over the element is 58% under it. We found no value that we could use for amorphous Ta–N, Ta–Si–N, Ti–Si–N, W–N or a carbide. In 32 scored cases in metallic glasses the same barrier was on average 53% off, and too low in all. So these single hops' barriers and rates shouldn't be taken for those of long-range diffusion. No solution energy was checked.", "known_errors": "Sites differ, so in nitrides and carbides a case's mean solution energy has a standard error of about 0.24 eV (34% of its typical size), and its mean barrier one of 0.23 eV (18%). In other hosts those are 0.16 eV (26%) and 0.18 eV (16%). A missed path leaves a barrier too high, and a missed site leaves a solution energy too high and usually its barrier too low. A settling of the glass that no run exposed counts as binding, and leaves a solution energy too low. The later rounds of the search lowered the first round's top by over 0.1 eV in 161 of 791 voids. In 5% of hops the motion across the top is chiefly the host's, so the barrier of the guest's own step may differ. In 15 cases, a search twice as hard from another seed moved 90 solution energies by a mean of 0.24 eV (31% of their mean size): 22 down and 14 up by over 0.1 eV, and at worst by 2.0. It moved 88 barriers by a mean of 0.29 eV (22% of their mean size): 22 down and 24 up by over 0.1 eV, and at worst by 2.5. It moved those 15 cases' mean barriers by a mean of 0.16 eV (12% of their mean size). Going from the one k-point to the mesh moved 1309 barriers of voids and vacancies by a mean of 0.05 eV (5% of their mean size), and a 3×3×3 mesh then moved 16 voids' barriers by a mean of 0.02 eV (1% of their mean size). VASP's r²SCAN, on the same structures, differed from 23 barriers by a mean of 0.005 eV (0.5% of their mean size). The test of a top's order left 13 voids' barriers unchanged, 12 of them in metallic glasses. Three more, in trial cells of nitrides, gave no comparison, as the repeat found a lower start. No larger cell was tried.", "the_host": {"cells": "3 periodic cells with no surface, chosen from four or five for a low energy and no strong Bragg peak, though so small a cell can be partly ordered or demixed. Learned potentials quenched them from the melt (NEP89, under 1 GPa, at about 9 and 30 K/ps; PET-MAD-S 1.6 at about 200 K/ps), with springs to keep hot anions from pairing. The learned PET-MAD-S 1.6 annealed each briefly and kept whichever of 400 or more local disturbances, swaps of unlike atoms among them, lowered it, and r²SCAN relaxed it to about zero stress. Such a glass can still settle further, and a deposited film can be more porous, less pure or crystalline.", "atoms_in_a_cell": {"N": 28, "Ru": 50, "W": 30}, "in_r²SCAN_without_spin": {"density_g_cm3": 13.04, "one_cell's_rough_bulk_modulus_GPa": 260, "states_at_the_Fermi_level_per_eV_and_atom": 0.58, "mean_Bader_charges_e": {"N": -1.32, "Ru": -0.07, "W": 1.34}}}, "over_the_voids": {"solution_energy_eV": {"count": 6, "mean": {"r²SCAN": -2.21, "PBEsol": -2.19, "RPBE": -1.7}, "r²SCAN's_range": [-3.36], "r²SCAN's_standard_error": 0.43, "methods'_agreement_beyond_0.05_eV": {"on_each_member's_sign": {"agree": 6, "disagree": 0}, "on_each_pair's_order": {"agree": 14, "disagree": 1}}}, "barrier_eV": {"count": 6, "mean": {"r²SCAN": 1.72, "PBEsol": 1.76, "RPBE": 1.54}, "r²SCAN's_range": [2.88], "r²SCAN's_standard_error": 0.35, "methods'_agreement_beyond_0.05_eV": {"on_each_member's_sign": {"agree": 6, "disagree": 0}, "on_each_pair's_order": {"agree": 14, "disagree": 1}}}, "top_over_the_element_eV": {"count": 6, "mean": {"r²SCAN": -0.49, "PBEsol": -0.43, "RPBE": -0.15}, "r²SCAN's_range": [-1.46, 1.47], "r²SCAN's_standard_error": 0.45, "methods'_agreement_beyond_0.05_eV": {"on_each_member's_sign": {"agree": 4, "disagree": 0, "too_close_to_tell": 2}, "on_each_pair's_order": {"agree": 14, "disagree": 0, "too_close_to_tell": 1}}}}, "voids": [{"cell": 1, "solution_energy_eV": {"r²SCAN": -2.56, "PBEsol": -2.62, "RPBE": -1.92}, "barrier_eV": {"r²SCAN": 1.31, "PBEsol": 1.4, "RPBE": 1.16}, "top_over_the_element_eV": {"r²SCAN": -1.25, "PBEsol": -1.22, "RPBE": -0.76}, "end_over_start_eV": {"r²SCAN": 0.52, "PBEsol": 0.56, "RPBE": 0.38}, "log10_of_the_hop's_rate_per_s": {"100 °C": {"r²SCAN": -4.8, "PBEsol": -6.0, "RPBE": -2.8, "spread": 3.2}, "400 °C": {"r²SCAN": 3.3, "PBEsol": 2.7, "RPBE": 4.5, "spread": 1.8}}, "host_settled_by_eV": {"r²SCAN": 0.04}, "in_r²SCAN": {"start's_distance_from_the_void_Å": 0.3, "at_the_start": {"neighbours": {"N": {"count": 6, "shortest_Å": 2.17, "mean_Å": 2.26}, "Ru": {"count": 5, "shortest_Å": 2.93, "mean_Å": 3.25}, "W": {"count": 7, "shortest_Å": 2.92, "mean_Å": 3.22}}, "charge_e": 2.18, "volume_Å³": 11.1, "moment_μB": 0.0}, "host_atoms_displaced_over_1_Å_at_the_start": {}, "estimated_change_at_a_relaxed_volume_eV": {"solution_energy": -0.05, "barrier": -0.11}, "at_the_top": {"neighbours": {"N": {"count": 5, "shortest_Å": 2.05, "mean_Å": 2.25}, "Ru": {"count": 3, "shortest_Å": 2.95, "mean_Å": 3.19}, "W": {"count": 5, "shortest_Å": 2.67, "mean_Å": 2.95}}, "charge_e": 2.01, "volume_Å³": 12.1, "moment_μB": 0.0}, "moving_most_across_the_top": "the guest", "at_the_end": {"neighbours": {"N": {"count": 7, "shortest_Å": 2.04, "mean_Å": 2.28}, "Ru": {"count": 2, "shortest_Å": 2.87, "mean_Å": 3.02}, "W": {"count": 6, "shortest_Å": 2.8, "mean_Å": 3.48}}, "charge_e": 2.41, "volume_Å³": 10.7, "moment_μB": 0.0}, "jump_Å": 2.57, "neighbours_left_behind": 10, "other_atoms_that_moved_over_1_Å": ["W 2.3"], "band": [[0.0, 0.0], [0.2, 0.2], [0.8, 0.88], [1.4, 1.12], [1.8, 1.31], [2.2, 1.16], [2.3, 1.16], [2.4, 1.29], [2.5, 0.64], [2.6, 0.61], [2.6, 0.47]], "other_bands'_tops_eV": ["1.31", "1.31", "1.31", "1.31", "1.67 (unfinished)"], "moved_with_spin": false, "rise_in_the_cell's_pressure_from_start_to_top_GPa": 1.31}}, {"cell": 1, "solution_energy_eV": {"r²SCAN": -3.24, "PBEsol": -3.26, "RPBE": -2.6}, "barrier_eV": {"r²SCAN": 1.77, "PBEsol": 1.78, "RPBE": 1.65}, "top_over_the_element_eV": {"r²SCAN": -1.46, "PBEsol": -1.48, "RPBE": -0.95}, "end_over_start_eV": {"PBEsol": 1.26, "RPBE": 1.26}, "log10_of_the_hop's_rate_per_s": {"100 °C": {"r²SCAN": -11.1, "PBEsol": -11.2, "RPBE": -9.4, "spread": 1.8}, "400 °C": {"r²SCAN": -0.1, "PBEsol": -0.2, "RPBE": 0.8, "spread": 1.0}}, "in_r²SCAN": {"start's_distance_from_the_void_Å": 0.8, "at_the_start": {"neighbours": {"N": {"count": 4, "shortest_Å": 2.12, "mean_Å": 2.2}, "Ru": {"count": 4, "shortest_Å": 2.53, "mean_Å": 2.86}, "W": {"count": 5, "shortest_Å": 3.08, "mean_Å": 3.34}}, "charge_e": 2.07, "volume_Å³": 12.1, "moment_μB": 0.0, "atoms_near": "N 1.23 -1.73 -0.15; N -0.81 -0.75 -1.83; N -2.14 0.58 0.19; N 0.40 0.41 2.23; Ru 0.97 2.26 -0.61; Ru -1.65 0.28 2.18; W -2.67 -0.97 -1.19; Ru -1.08 1.21 -2.62; Ru 0.88 -0.49 -2.92; N -0.53 3.07 0.55; W 2.16 1.17 2.08; W -2.03 2.52 -0.64; N -2.50 -2.22 0.68; N 3.34 0.15 0.79; N 0.39 -2.41 2.43; W 3.13 -1.34 -0.58"}, "host_atoms_displaced_over_1_Å_at_the_start": {"N": 1}, "rise_in_the_cell's_pressure_on_insertion_GPa": 0.73, "estimated_change_at_a_relaxed_volume_eV": {"solution_energy": -0.01, "barrier": -0.02}, "at_the_top": {"neighbours": {"N": {"count": 5, "shortest_Å": 2.05, "mean_Å": 2.34}, "Ru": {"count": 6, "shortest_Å": 2.76, "mean_Å": 3.24}, "W": {"count": 5, "shortest_Å": 2.79, "mean_Å": 3.23}}, "charge_e": 2.13, "volume_Å³": 11.9, "moment_μB": 0.0, "atoms_near": "N 1.97 -0.54 -0.11; N -0.24 0.81 -1.90; N -1.77 -1.06 0.79; N -1.56 1.92 0.05; Ru -0.94 1.65 2.00; W -2.27 0.69 -1.47; N 1.07 1.59 2.15; N 1.06 -1.20 2.43; W 1.90 -2.18 0.98; W -0.85 -1.52 2.53; N 0.37 -3.09 0.46; Ru -0.44 -0.89 -3.01; Ru 1.98 -1.56 -2.00; Ru -2.32 -1.95 -1.38; Ru 1.53 1.04 -2.82; Ru 1.22 3.27 -0.80; W -3.21 0.12 1.60"}, "moving_most_across_the_top": "the guest", "at_the_end": {"neighbours": {"N": {"count": 4, "shortest_Å": 2.05, "mean_Å": 2.16}, "Ru": {"count": 6, "shortest_Å": 2.76, "mean_Å": 3.06}, "W": {"count": 4, "shortest_Å": 2.86, "mean_Å": 2.92}}, "charge_e": 2.0, "volume_Å³": 11.2, "moment_μB": 0.0, "cell's_moment_μB": 0.3}, "jump_Å": 2.55, "neighbours_left_behind": 7, "other_atoms_that_moved_over_1_Å": [], "band": [[0.0, 0.0], [0.2, 0.51], [1.4, 1.65], [2.1, 1.38], [2.1, 1.47], [2.3, 1.5], [2.5, 1.48]], "band's_warnings": ["neb_end_point"], "other_bands'_tops_eV": ["1.90", "1.65 (to no well)", "2.41 (unfinished)"], "moved_with_spin": false, "rise_in_the_cell's_pressure_from_start_to_top_GPa": 0.47}}, {"cell": 2, "solution_energy_eV": {"r²SCAN": -1.16, "PBEsol": -1.18, "RPBE": -0.71}, "barrier_eV": {"r²SCAN": 2.62, "PBEsol": 2.46, "RPBE": 2.31}, "top_over_the_element_eV": {"r²SCAN": 1.47, "PBEsol": 1.28, "RPBE": 1.59}, "end_over_start_eV": {"r²SCAN": 2.48, "PBEsol": 2.26, "RPBE": 2.16}, "log10_of_the_hop's_rate_per_s": {"100 °C": {"r²SCAN": -22.5, "PBEsol": -20.3, "RPBE": -18.2, "spread": 4.3}, "400 °C": {"r²SCAN": -6.5, "PBEsol": -5.2, "RPBE": -4.1, "spread": 2.4}}, "in_r²SCAN": {"start's_distance_from_the_void_Å": 1.0, "at_the_start": {"neighbours": {"N": {"count": 2, "shortest_Å": 2.19, "mean_Å": 2.38}, "Ru": {"count": 9, "shortest_Å": 2.61, "mean_Å": 2.97}, "W": {"count": 3, "shortest_Å": 2.94, "mean_Å": 3.05}}, "charge_e": 1.66, "volume_Å³": 12.7, "moment_μB": 0.0, "atoms_near": "N -1.60 -0.41 -1.43; N 2.13 -0.61 1.31; Ru -1.28 -0.37 2.25; Ru 2.07 -1.67 -0.45; Ru 0.73 2.55 -0.53; Ru 1.33 1.02 2.20; Ru -1.32 -2.50 0.53; W -0.76 0.99 -2.66; Ru -2.94 0.34 -0.02; Ru 0.93 -2.02 2.02; W -0.43 -2.04 -2.27; W -0.96 2.30 1.90; N 0.94 1.99 -2.42; Ru 3.35 0.71 0.11; N 3.06 -0.33 -1.65; N -2.70 2.18 0.89"}, "host_atoms_displaced_over_1_Å_at_the_start": {"N": 2, "Ru": 1, "W": 1}, "rise_in_the_cell's_pressure_on_insertion_GPa": 2.43, "estimated_change_at_a_relaxed_volume_eV": {"solution_energy": -0.11, "barrier": -0.04}, "at_the_top": {"neighbours": {"N": {"count": 3, "shortest_Å": 2.2, "mean_Å": 2.41}, "Ru": {"count": 6, "shortest_Å": 2.63, "mean_Å": 2.86}, "W": {"count": 5, "shortest_Å": 2.9, "mean_Å": 3.09}}, "charge_e": 1.79, "volume_Å³": 12.1, "moment_μB": 0.0, "atoms_near": "N -0.77 1.53 -1.37; N -0.52 -1.17 -1.83; Ru 0.04 -1.03 2.43; Ru 2.50 0.79 -0.31; Ru -1.55 2.29 0.31; N -2.60 -0.94 -0.46; Ru 0.13 1.41 2.46; W 1.53 -0.99 -2.25; Ru -2.33 -0.80 1.57; W -2.15 0.23 -2.02; W -0.16 -2.97 -0.92; W 2.19 -2.28 0.28; W 1.03 2.30 -2.11; Ru 2.45 -0.31 2.23; N 0.85 0.61 -3.34; N 3.21 -1.07 -1.06"}, "moving_most_across_the_top": "Ru, 2.6 Å from the guest", "at_the_end": {"neighbours": {"N": {"count": 3, "shortest_Å": 2.25, "mean_Å": 2.32}, "Ru": {"count": 7, "shortest_Å": 2.72, "mean_Å": 2.94}, "W": {"count": 5, "shortest_Å": 2.89, "mean_Å": 3.1}}, "charge_e": 1.83, "volume_Å³": 11.8, "moment_μB": 0.0}, "jump_Å": 2.43, "neighbours_left_behind": 6, "other_atoms_that_moved_over_1_Å": ["Ru 1.8", "Ru 1.7", "N 1.5"], "band": [[0.0, 0.0], [0.1, -0.04], [0.1, -0.01], [0.3, 0.42], [0.7, 1.33], [1.1, 1.12], [1.0, 1.22], [1.6, 1.7], [1.9, 2.23], [2.1, 2.58], [2.4, 2.5]], "band's_warnings": ["neb_end_point"], "other_bands'_tops_eV": ["3.33 (unfinished)"], "moved_with_spin": false, "rise_in_the_cell's_pressure_from_start_to_top_GPa": 0.42}}, {"cell": 2, "barrier_eV": {"PBEsol": 0.99, "RPBE": 0.83}, "end_over_start_eV": {"PBEsol": 0.3, "RPBE": 0.28}, "log10_of_the_hop's_rate_per_s": {"100 °C": {"r²SCAN": 1.5, "PBEsol": -0.4, "RPBE": 1.6, "spread": 2.0}, "400 °C": {"r²SCAN": 6.8, "PBEsol": 5.8, "RPBE": 6.9, "spread": 1.1}}, "in_r²SCAN": {"start's_distance_from_the_void_Å": 1.4, "at_the_start": {"neighbours": {"N": {"count": 4, "shortest_Å": 2.04, "mean_Å": 2.16}, "Ru": {"count": 7, "shortest_Å": 2.61, "mean_Å": 2.96}, "W": {"count": 4, "shortest_Å": 2.97, "mean_Å": 3.18}}, "charge_e": 1.97, "volume_Å³": 11.0, "moment_μB": 0.0}, "host_atoms_displaced_over_1_Å_at_the_start": {"N": 1, "W": 1}, "rise_in_the_cell's_pressure_on_insertion_GPa": 3.5, "estimated_change_at_a_relaxed_volume_eV": {"solution_energy": -0.21, "barrier": -0.01}, "at_the_top": {"neighbours": {"N": {"count": 4, "shortest_Å": 2.1, "mean_Å": 2.51}, "Ru": {"count": 7, "shortest_Å": 2.47, "mean_Å": 3.03}, "W": {"count": 6, "shortest_Å": 3.02, "mean_Å": 3.38}}, "charge_e": 1.92, "volume_Å³": 12.4, "moment_μB": 0.0, "atoms_near": "N 0.40 -0.62 1.97; N -1.44 1.04 -1.17; Ru 1.75 -0.89 -1.50; Ru -2.57 0.78 0.62; Ru 2.17 0.39 1.81; N 0.26 2.88 0.24; N -1.33 1.50 2.11; W -0.41 0.55 -2.94; Ru -2.16 -2.19 -0.14; W -1.51 -1.54 2.21; Ru -0.62 -2.18 -2.24; N 0.77 2.09 -2.45; Ru 0.30 -3.36 -0.17; W 1.64 -2.24 2.08; Ru 3.30 0.96 -0.59; W -0.16 0.70 3.42; W -0.97 3.13 -1.45"}, "moving_most_across_the_top": "the guest", "at_the_end": {"neighbours": {"N": {"count": 2, "shortest_Å": 2.12, "mean_Å": 2.13}, "Ru": {"count": 9, "shortest_Å": 2.74, "mean_Å": 3.12}, "W": {"count": 4, "shortest_Å": 3.02, "mean_Å": 3.21}}, "charge_e": 1.95, "volume_Å³": 12.9, "moment_μB": 0.0}, "jump_Å": 2.19, "neighbours_left_behind": 7, "other_atoms_that_moved_over_1_Å": ["Ru 2.4", "Ru 1.9", "Ru 1.2"], "band": [[0.0, 0.0], [0.2, 0.02], [0.3, 0.16], [0.5, 0.58], [0.7, 0.66], [0.7, 0.71], [1.4], [1.9, 0.98], [2.0, 0.25], [2.1, 0.69], [2.2, 0.57]], "band's_warnings": ["neb_end_point"], "other_bands'_tops_eV": ["1.16", "2.34 (unfinished)", "2.49 (unfinished)"], "proposed_paths_that_gave_no_band": 1, "moved_with_spin": false, "rise_in_the_cell's_pressure_from_start_to_top_GPa": 0.11}}, {"cell": 3, "doubts": ["Some of these results are doubtful; see the notes after them."], "solution_energy_eV": {"r²SCAN": -2.13, "PBEsol": -2.24, "RPBE": -1.5}, "barrier_eV": {"r²SCAN": 0.9, "PBEsol": 0.9, "RPBE": 0.7}, "top_over_the_element_eV": {"r²SCAN": -1.23, "PBEsol": -1.34}, "end_over_start_eV": {"r²SCAN": 0.47, "PBEsol": 0.42, "RPBE": 0.22}, "log10_of_the_hop's_rate_per_s": {"100 °C": {"r²SCAN": 0.7, "PBEsol": 0.8, "RPBE": 3.4, "spread": 2.7}, "400 °C": {"r²SCAN": 6.4, "PBEsol": 6.4, "RPBE": 7.9, "spread": 1.5}}, "host_settled_by_eV": {"r²SCAN": 0.34}, "in_r²SCAN": {"start's_distance_from_the_void_Å": 0.5, "at_the_start": {"neighbours": {"N": {"count": 4, "shortest_Å": 2.2, "mean_Å": 2.3}, "Ru": {"count": 5, "shortest_Å": 2.61, "mean_Å": 2.92}, "W": {"count": 4, "shortest_Å": 2.91, "mean_Å": 2.99}}, "charge_e": 1.92, "volume_Å³": 11.9, "moment_μB": 0.0, "atoms_near": "N 2.06 -0.53 -0.58; N -1.52 1.50 0.65; N 0.96 2.01 -0.47; N -0.62 0.14 -2.39; Ru -2.39 0.20 -1.03; Ru 1.49 0.71 -2.17; Ru 0.25 -2.00 1.87; W -1.76 0.31 2.30; W 1.40 -2.60 -0.34; W 2.74 1.10 0.51; Ru 0.85 0.58 2.91; W -0.86 2.88 -0.73; N -1.76 -1.66 2.30; N -2.62 -2.03 -0.52; N 1.23 -2.15 -2.27; Ru -1.02 -3.21 -0.59; N 1.92 2.04 2.05"}, "host_atoms_displaced_over_1_Å_at_the_start": {"N": 1}, "rise_in_the_cell's_pressure_on_insertion_GPa": 0.96, "estimated_change_at_a_relaxed_volume_eV": {"solution_energy": -0.03, "barrier": -0.06}, "at_the_top": {"neighbours": {"N": {"count": 4, "shortest_Å": 2.2, "mean_Å": 2.28}, "Ru": {"count": 5, "shortest_Å": 2.69, "mean_Å": 3.05}, "W": {"count": 6, "shortest_Å": 2.96, "mean_Å": 3.28}}, "charge_e": 1.97, "volume_Å³": 12.2, "moment_μB": 0.0, "atoms_near": "N -0.18 0.11 -2.19; N -1.13 1.60 1.07; N 2.24 -0.51 -0.30; N 1.23 2.03 -0.19; Ru -2.58 -0.60 -0.48; Ru 1.84 0.76 -1.89; Ru 0.44 -1.94 2.14; W -1.46 0.31 2.56; W -0.59 2.91 -0.35; W 1.62 -2.55 -0.05; W 2.94 1.07 0.79; N 1.57 -2.16 -2.01; Ru -0.81 -3.27 -0.24; Ru 1.09 0.58 3.29; N -1.55 -1.65 2.75"}, "moving_most_across_the_top": "Ru, 4.2 Å from the guest", "at_the_end": {"neighbours": {"N": {"count": 4, "shortest_Å": 2.1, "mean_Å": 2.39}, "Ru": {"count": 7, "shortest_Å": 2.74, "mean_Å": 3.23}, "W": {"count": 4, "shortest_Å": 3.08, "mean_Å": 3.14}}, "charge_e": 1.96, "volume_Å³": 13.2, "moment_μB": 0.0}, "jump_Å": 2.24, "neighbours_left_behind": 6, "other_atoms_that_moved_over_1_Å": ["Ru 2.7", "N 1.9", "Ru 1.7"], "band": [[0.0, 0.0], [0.3, 0.57], [0.4, 0.97], [0.3, 0.63], [0.4, 0.58], [0.7, 0.54], [1.1, 0.67], [1.5, 0.68], [2.1, 0.57], [2.3, 0.47], [2.2, 0.43]], "other_bands'_tops_eV": ["1.05", "2.46 (unfinished)", "2.51 (unfinished)", "5.44 (unfinished)"], "moved_with_spin": false, "rise_in_the_cell's_pressure_from_start_to_top_GPa": 0.9}, "notes_on_the_results": {"doubts": ["The motion across the top is chiefly that of other atoms, so the barrier of the hopping atom's own step may differ.", "The host settled by 0.3 eV around this guest, so its cell is no longer quite the one that other guests met."]}}, {"cell": 3, "solution_energy_eV": {"r²SCAN": -3.36, "PBEsol": -2.99, "RPBE": -2.87}, "barrier_eV": {"r²SCAN": 2.88, "PBEsol": 3.02, "RPBE": 2.62}, "top_over_the_element_eV": {"PBEsol": 0.03, "RPBE": -0.26}, "end_over_start_eV": {"PBEsol": 1.45, "RPBE": 1.41}, "log10_of_the_hop's_rate_per_s": {"100 °C": {"r²SCAN": -26.0, "PBEsol": -27.9, "RPBE": -22.4, "spread": 5.5}, "400 °C": {"r²SCAN": -8.4, "PBEsol": -9.5, "RPBE": -6.4, "spread": 3.1}}, "in_r²SCAN": {"start's_distance_from_the_void_Å": 1.1, "at_the_start": {"neighbours": {"N": {"count": 3, "shortest_Å": 2.14, "mean_Å": 2.23}, "Ru": {"count": 6, "shortest_Å": 2.68, "mean_Å": 2.97}, "W": {"count": 5, "shortest_Å": 3.14, "mean_Å": 3.28}}, "charge_e": 2.04, "volume_Å³": 12.3, "moment_μB": 0.0, "atoms_near": "N -1.84 1.05 0.29; N -1.67 -1.49 -0.31; N 1.32 -1.27 1.38; Ru 0.56 1.42 -2.20; Ru 1.12 -1.21 -2.26; Ru 0.46 -0.17 2.80; Ru 1.66 1.91 1.84; W -1.87 1.98 -1.57; W -0.56 -2.84 -1.24; W -2.28 0.52 2.14; N -1.40 -1.41 2.47; Ru 3.02 -0.41 0.87; Ru 2.64 1.74 -0.56; W 1.85 -2.62 -0.03; N -2.48 0.27 -2.44; N -0.89 -1.74 -2.93; N 0.03 -3.45 0.75"}, "host_atoms_displaced_over_1_Å_at_the_start": {"N": 2, "Ru": 4, "W": 2}, "rise_in_the_cell's_pressure_on_insertion_GPa": 3.74, "estimated_change_at_a_relaxed_volume_eV": {"solution_energy": -0.25, "barrier": -0.42}, "at_the_top": {"neighbours": {"N": {"count": 5, "shortest_Å": 2.05, "mean_Å": 2.2}, "Ru": {"count": 4, "shortest_Å": 2.63, "mean_Å": 3.23}, "W": {"count": 6, "shortest_Å": 2.94, "mean_Å": 3.43}}, "charge_e": 2.24, "volume_Å³": 11.8, "moment_μB": 0.0, "atoms_near": "N -0.91 1.62 -0.87; N -0.67 -1.38 1.43; N -1.00 -1.28 -1.36; N -0.04 1.27 2.01; N 2.15 -0.97 0.31; Ru 1.73 0.14 1.97; W 0.91 2.56 -1.12; W -1.18 -2.89 0.14; Ru -2.94 -1.03 -0.91; N 0.81 -3.20 -0.37; W 0.21 -2.60 -2.29; Ru -2.63 -1.22 1.95; Ru 2.69 2.14 0.85"}, "moving_most_across_the_top": "the guest", "at_the_end": {"neighbours": {"N": {"count": 3, "shortest_Å": 2.07, "mean_Å": 2.12}, "Ru": {"count": 5, "shortest_Å": 2.64, "mean_Å": 2.79}, "W": {"count": 4, "shortest_Å": 3.13, "mean_Å": 3.28}}, "charge_e": 2.02, "volume_Å³": 11.5, "moment_μB": 0.0}, "jump_Å": 3.18, "neighbours_left_behind": 10, "other_atoms_that_moved_over_1_Å": ["W 3.1", "N 1.0"], "band": [[0.0, 0.0], [0.0, 1.67], [0.2, 2.03], [0.5, 2.58], [0.6, 2.27], [0.5, 2.22], [0.6, 2.34], [1.4, 3.08], [2.6, 2.16], [3.1, 1.78], [3.2, 1.64]], "other_bands'_tops_eV": ["3.13", "3.29 (unfinished)", "4.65 (unfinished)"], "moved_with_spin": false, "rise_in_the_cell's_pressure_from_start_to_top_GPa": 2.45}}], "run_times": ["a search for paths on the learned potential PET-MAD-S 1.6 (109 atoms): 5,367 s on 16 vCPUs (Intel Xeon).", "r²SCAN relaxations and elastic bands in our DFT code, for a guest in a void, 26 runs (109 atoms): 26 to 193 s each on one H100.", "searches for saddles and their ends with a learned potential, and not DFT, 11 runs (109 atoms): 48 to 136 s each on one shared H100.", "searches for lower electronic states, and single points in r²SCAN, PBEsol and RPBE, in our DFT code, 9 runs (108 to 109 atoms): 35 to 162 s each on one H100.", "a search for paths on the learned potential PET-MAD-S 1.6, 6 runs (109 atoms): 1,478 to 4,673 s each on 4 vCPUs (AMD EPYC, Intel Xeon).", "r²SCAN relaxation of an element's crystal in our DFT code (2 atoms): 15 s on 8 vCPUs (AMD EPYC).", "PBEsol relaxation of an element's crystal in our DFT code (2 atoms): 10 s on 8 vCPUs (AMD EPYC).", "RPBE relaxation of an element's crystal in our DFT code (2 atoms): 11 s on 8 vCPUs (AMD EPYC).", "searches for lower electronic states, and single points in r²SCAN, PBEsol and RPBE, in our DFT code, 2 runs (108 atoms): 39 to 40 s each on one H200."]}